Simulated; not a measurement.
{"formula": "YRh2Al5", "space_group": "Immm", "property": "electric field gradients and quadrupole couplings", "method": {"name": "r²SCAN", "program": "dft", "known_error": "In our tests on 74 crystals, 83 quadrupole couplings of various elements lay typically 10% from the measured ones, and within 25% four times in five, though small ones can be far off."}, "notes": ["The gradients are for atoms at rest. Vzz is the tensor's principal value of largest size. A coupling is the size of eQVzz/h, for the isotope's tabulated quadrupole moment Q (Stone, IAEA, INDC(NDS)-0833, 2021). A site's number counts its element's sites in the structure's order."], "caution": "Some of these results are doubtful; see the notes after them.", "structure": {"cell": {"a": 3.937, "b": 7.259, "c": 9.754}, "sites": [["Y", "2a", 0, 0, 0], ["Rh", "4j", 0.5, 0, 0.2551], ["Al", "2d", 0.5, 0, 0.5], ["Al", "8l", 0, 0.1897, 0.3463]], "relaxed_in": "r²SCAN", "starting_structure": "a guess, made by putting other elements into a known structure and scaling its cell"}, "values": {"sites": {"Y": {"Vzz_1e21_V_per_m2": 10.2, "asymmetry": 0.15}, "Rh": {"Vzz_1e21_V_per_m2": -3.8, "asymmetry": 0.04}, "Al1": {"Vzz_1e21_V_per_m2": -4.97, "asymmetry": 0.09, "Vzz_axis": "along c (towards a neighbouring Rh)", "isotope": "27Al", "quadrupole_coupling_size_MHz": 17.6, "highest_NQR_line_MHz": 5.28}, "Al2": {"Vzz_1e21_V_per_m2": 1.61, "asymmetry": 0.96, "Vzz_axis": "along c", "isotope": "27Al", "quadrupole_coupling_size_MHz": 5.7, "highest_NQR_line_MHz": 1.52}}}, "ground_state": {"method": "r²SCAN", "program": "dft", "energy_above_hull_meV_per_atom": 138, "magnetic_order": "none"}, "notes_on_the_results": {"notes": ["By Löwdin's projections, Al1's p orbital along the axis of Vzz holds 0.84 electrons, and the two across it 0.67 each on average; Al2's p orbital along the axis of Vzz holds 0.72 electrons, and the two across it 0.74 each on average. These counts move charge from anions to cations, so they compare only between sites with like neighbours, and to about 0.03 electron. In our tests an imbalance of under 0.2 electron followed the gradient poorly.", "At Y and Rh, a coarser mesh of k-points may change the gradient by up to a quarter, or by 0.04 × 10²¹ V/m² where it is small.", "Where the asymmetry is near 1, Vzz's sign and axis say little."]}, "run_times": {"this_property": ["r²SCAN single point with electric field gradients, 2 runs (8 atoms): 8 s (1,536 k-points) and 13 s (3,600 k-points) on 16 vCPUs (AMD EPYC).", "r²SCAN single point (8 atoms, 640 k-points): 15 s on 4 vCPUs (AMD EPYC).", "Together these used 6.6 vCPU-minutes."]}}